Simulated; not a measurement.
{"formula": "K3Au3Sb2", "space_group": "R-3m", "property": "refractive index and optical absorption", "method": {"name": "r²SCAN with spin–orbit coupling, by independent particles, with the shift that would give HSE06's gap without the coupling, and without excitons, local fields or phonons", "program": "dft", "known_error": "In our tests it missed 15 measured gaps of compounds of Tl, Pb or Bi by 0.4 eV on average, mostly too low, and eight refractive indices were 4% too high."}, "notes": ["Each transition is smeared by 0.1 eV, which limits how well an onset is placed.", "The onsets share the error of HSE06's gap. In our tests on 150 semiconductors to which it gave 1 to 4 eV, HSE06 missed the measured gap by 0.3 eV on average, and was up to about 1 eV too narrow in ionic ones.", "The remaining notes are on the crystal's structure and ground state.", "Without spin–orbit coupling, a narrow gap in r²SCAN+rVV10 of a compound of Sb, Te, Hg or Tl can be too wide as well as too narrow.", "With spin–orbit coupling a gap in r²SCAN+rVV10 is usually too narrow, so it needn't be nearer the real one than the gap without."], "structure": {"cell": {"a": 6.154, "c": 21.542}, "sites": [["K", "3a", 0, 0, 0], ["K", "6c", 0, 0, 0.4204], ["Au", "9d", 0.5, 0, 0.5], ["Sb", "6c", 0, 0, 0.2599]], "relaxed_in": "r²SCAN+rVV10", "starting_structure": "a measured one from the Crystallography Open Database"}, "values": {"refractive_index_at_long_wavelengths": 3.23, "electronic_permittivity": 10.4, "refractive_index_at_589_nm": 4.53, "refractive_index_at_589_nm_by_polarisation": {"across c": 4.31, "along c": 5.02}, "birefringence_at_long_wavelengths": 0.126, "birefringence_at_589_nm": 0.711, "abbe_number": null, "onset_of_direct_absorption_at_1_per_μm_eV": 1.15, "onset_above_band_gap_eV": 0.07, "onset_of_direct_absorption_at_10_per_μm_eV": 1.81, "direct_absorption_at_589_nm_per_μm": 21, "efficiency_of_an_ideal_solar_cell_0.5_μm_thick_by_direct_absorption_percent": 30.4}, "ground_state": {"method": "r²SCAN+rVV10", "program": "dft", "energy_above_hull_meV_per_atom": 0, "magnetic_order": "none"}, "notes_on_the_results": {"notes": ["Every transition is moved up by 0.27 eV, which without the coupling would make the least direct gap 1.42 eV, as in HSE06. The coupling narrows r²SCAN's least direct gap by 0.31 eV, to 0.84 eV, which the shift makes 1.10 eV. It narrows r²SCAN's band gap by 0.31 eV, and the same change turns the 1.39 eV in HSE06 into 1.08 eV.", "Some polarisation reaches 1 per μm at 1.12 eV, and at 1.91 eV all of them do, a spread of 0.78 eV. By axis, it is first reached at 1.12 eV across c and 1.91 eV along c.", "Up to 8 eV, the mean ε₂, smoothed, has a peak of 19 at 2.5 eV.", "Light of 589 nm lies above the direct gap, so the index there is the real part of a complex one, which we haven't tested and which can change fast with the wavelength. The mean index doesn't rise from 656 nm to 486, where it is 4.22 and 3.68, so it has no Abbe number.", "Sunlight (AM1.5G) offers 44.6 mA/cm² above the band gap of 1.08 eV, of which a film 500 nm thick on a mirror, with no reflection at its front, absorbs 41.9. With only the radiative loss of a perfect absorber with that gap, a film's efficiency would be 30.4%.", "Without the coupling, by the same functional and shift, absorption would reach 1 per μm at 1.42 eV, which is 0.03 eV above its band gap of 1.39 eV; the spread between polarisations would be 0.63 eV; at 589 nm the absorption would be 18 per μm and the index 4.60; a film's efficiency would be 31.7%."]}, "run_times": {"this_property": ["r²SCAN single point, 2 runs (8 atoms): 7 s (50 k-points) and 10 s (196 k-points) on 4 vCPUs (AMD EPYC).", "r²SCAN single point with band energies, 2 runs (8 atoms, 50 k-points): 9 s (bands at 26 k-points) and 13 s (bands at 48 k-points) on 4 vCPUs (AMD EPYC).", "HSE06 single point with band energies (8 atoms, 108 k-points, bands at 2 k-points): 38 s on 16 vCPUs (AMD EPYC).", "r²SCAN+SOC single point with band energies (8 atoms, 50 k-points, with a search for the band edges over many further k-points): 9 s on 16 vCPUs (AMD EPYC).", "r²SCAN+SOC single point with independent-particle optics (8 atoms, 196 k-points, 5,292-point k-mesh for the optics, 84 empty bands): 27 min on 16 vCPUs (AMD EPYC).", "r²SCAN single point with independent-particle optics (8 atoms, 196 k-points, 5,292-point k-mesh for the optics, 42 empty bands): 1.8 min on 16 vCPUs (AMD EPYC).", "r²SCAN single point with independent-particle optics (8 atoms, 108 k-points, 42 empty bands): 5.2 min on 4 vCPUs (AMD EPYC).", "Together these used 8.2 vCPU-hours."]}}